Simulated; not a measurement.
{"formula": "Ce2BiCuS5", "space_group": "Pnma", "property": "band gap", "method": {"name": "HSE06, without phonons or spin–orbit coupling", "program": "dft", "known_error": "In our tests HSE06 gave no result for about one crystal in 500."}, "notes": ["The remaining notes are on the crystal's structure and ground state.", "r²SCAN leaves the 4f electron of trivalent Ce at the Fermi level, which can make an insulator a metal. A partly filled 4f shell has several states in r²SCAN, and a calculation can end in one that is up to 0.1 eV per atom above the lowest.", "The ground state leaves out spin–orbit coupling, which may narrow or close its gap.", "Beside the open 4f shell of trivalent Ce, Eu or Yb, the gap in r²SCAN usually opens at the 4f levels, and was 4 to 8 times too narrow in our tests on five oxides.", "r²SCAN can choose the wrong magnetic order, or give one to a crystal that really has none."], "caution": "The crystal's structure or ground state is in some doubt; see the notes after the results.", "structure": {"cell": {"a": 12.071, "b": 3.949, "c": 16.948}, "sites": [["Ce", "4c", 0.0413, 0.25, 0.1736], ["Ce", "4c", 0.3759, 0.25, 0.0979], ["Bi", "4c", 0.2994, 0.25, 0.8634], ["Cu", "4c", 0.4133, 0.25, 0.4965], ["S", "4c", 0.0095, 0.25, 0.7019], ["S", "4c", 0.0827, 0.25, 0.9227], ["S", "4c", 0.1042, 0.25, 0.4696], ["S", "4c", 0.2596, 0.25, 0.2633], ["S", "4c", 0.3067, 0.25, 0.6071]], "relaxed_in": "r²SCAN", "starting_structure": "a calculated one from the Materials Project"}, "values": {"band_gap_eV": null}, "ground_state": {"method": "r²SCAN", "program": "dft", "energy_above_hull_meV_per_atom": 0, "band_gap_eV": 0.69, "magnetic_order": "ferromagnetic", "kind_of_order_is_decided_in_this_method": false}, "notes_on_the_results": {"notes": ["HSE06 gave no result. The run of HSE06 didn't finish.", "The remaining notes are on the crystal's structure and ground state.", "The magnetic order is undecided, since the lowest states are too close to rank with confidence.", "The gap depends on the order: in r²SCAN and on the same k-points, another state, with a net moment of 0.5 μB per formula unit, has a gap that is 0.08 eV wider.", "A distortion to a lower symmetry shifts atoms by up to 0.03 Å, which is averaged out in the structure that is given."]}, "run_times": {"this_property": ["HSE06 single point with band energies, unfinished (72 atoms, 4 k-points, bands at 3 k-points, spin-polarised): 10 h on 32 vCPUs (Intel Xeon).", "PBEsol+U single point, with its SCF unconverged (72 atoms, 2 k-points, spin-polarised): 54 min on 16 vCPUs (Intel Xeon).", "PBEsol+U single point, unfinished (72 atoms, 2 k-points, spin-polarised): 75 min on 16 vCPUs (Intel Xeon).", "HSE06 single point, with its SCF unconverged, 2 runs (72 atoms, 4 k-points, spin-polarised): 23 to 61 min each on 32 vCPUs.", "Together these used 399 vCPU-hours."]}}